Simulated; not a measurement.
{"formula": "LaTaCo", "space_group": "P4/nmm", "property": "optical response and colour of a metal", "method": {"name": "r²SCAN", "program": "dft", "known_error": "In our tests on 21 metals, its reflectance near 633 nm missed the measured one by 4 percentage points in the median, but by 19 to 28 in copper, TiN and AuAl₂, and in an earlier test by 38 in VN."}, "notes": ["The spectrum is that of independent particles, without local fields or spin–orbit coupling. The free electrons' damping isn't calculated, but taken as 0.1 eV. The transitions between bands are smeared by 0.1 eV, and their lifetimes, which would smooth peaks and dips, are left out.", "A reflectance is a flat surface's at normal incidence, and the colour is that of its mirror reflection in daylight. They and ε are means over polarisations. The film is free-standing and has that mean ε, and the sunlight is AM1.5G. The sphere is far smaller than the wavelength, and a value for a range is a mean over photon energy. The dip is the lowest clear local minimum from 390 to 750 nm, and its place is only rough.", "r²SCAN misplaces the f levels of La, so the transitions from or to them are unreliable.", "The lowest plasmon is taken as the first energy at which ε₁ rises through zero with an ε₂ under 2, or under 5 if that zero is sharp. The strongest peak of energy loss can lie far higher. Over 8 eV ε₁ often grazes zero, so the plasmon can be many eV wide, and another zero could have counted. Its energy hasn't been tested against measurement.", "The remaining notes are on the crystal's structure and ground state.", "r²SCAN puts the magnetic metals Cr, Fe and Co too low in energy beside many of their compounds, so one that has been made can seem unstable, most of all where that element is among its competing phases."], "structure": {"origin_choice": 2, "cell": {"a": 4.391, "c": 6.516}, "sites": [["La", "2c", 0.25, 0.25, 0.3856], ["Ta", "2a", 0.75, 0.25, 0], ["Co", "2c", 0.25, 0.25, 0.8262]], "relaxed_in": "r²SCAN", "starting_structure": "a calculated one from the Alexandria database"}, "values": {"unscreened_plasma_energy_of_free_electrons_eV": 4.76, "least_unscreened_plasma_energy_over_polarisations_eV": 4.59, "polarisation_of_plasmon_and_onset": "none, as they are those of the mean ε", "lowest_plasmon_eV": 13.61, "interband_onset_eV": null, "reflectance_percent": {"450 nm": 58, "550 nm": 52, "633 nm": 52, "650 nm": 52}, "permittivity_at_633_nm": {"ε1": 6.5, "ε2": 22}, "dip_in_reflectance": {"wavelength_nm": 530, "reflectance_percent": 51}, "interband_ε2": {"0.5 eV": 30, "0.75 eV": 15, "1 eV": 15, "1.25 eV": 23, "1.5 eV": 27, "2 eV": 22, "3 eV": 20, "5 eV": 9.8}, "colour_CIELAB": {"L*": 77, "a*": 2, "b*": -5, "C*": 6}, "sunlight_absorbed_by_an_opaque_piece_percent": 44, "daylight_through_a_10_nm_film_percent": 20, "width_of_hyperbolic_range_eV": 0.0, "absorption_of_a_small_sphere_in_water_um2_per_um3": {"400 to 700 nm": 10, "700 to 1350 nm": 5.1}, "mean_interband_ε2_from_800_to_2500_nm": 20}, "ground_state": {"method": "r²SCAN", "program": "dft", "energy_above_hull_meV_per_atom": 106, "magnetic_order": "none"}, "notes_on_the_results": {"notes": ["The free electrons' plasma energy is 4.76 eV (4.8 across c and 4.6 along c). The mean ε₁ first rises through zero at 0.96 eV, but with an ε₂ of 17 that is too damped to count as a plasmon. The lowest zero that is sharp, or has little loss, is the plasmon at 13.61 eV.", "Up to 8 eV, the mean ε₂ of the transitions between bands has a local peak of 28 at 1.4 eV. It is already over 1 at 0.3 eV, the lowest energy that is looked at, so no onset is given. A clear window, in which it stays under 1 just above the plasmon, is looked for only where the plasmon lies under 5 eV.", "Between 0.5 and 5 eV, a small sphere of it in water absorbs with its most prominent peak at 0.93 eV, where its cross-section for each volume is 5.9 μm² per μm³ and ε is −2.7 + 15i for the polarisation that absorbs most. By 5 eV that cross-section has risen further, to 54. The sphere's plasmon needs ε₁ near −3.5 and a small ε₂.", "From 1.52 eV to 1.79 eV, ε₁ is negative for one polarisation and positive for another, and that is the widest of several such stretches. But to count as hyperbolic it has to be larger in size than ε₂ in both, and no such range is 0.05 eV wide. Within that stretch it comes nearest at 1.64 eV, where ε is 8.0 + 21i across c and −2.8 + 28i along c."]}, "run_times": {"this_property": ["r²SCAN single point with independent-particle optics (6 atoms, 490 k-points, 245-point k-mesh for the optics, 124 bands, k·p interpolation between the k-points): 98 s on 4 vCPUs (Intel Xeon)."]}}